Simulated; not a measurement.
{"formula": "MnAu6Ge", "space_group": "I4/mmm", "property": "Mössbauer parameters", "of": {"nucleus": "197Au"}, "method": {"name": "r²SCAN", "program": "dft", "known_error": "Those of linear gold(I) were 11 to 38% too small, and those of square-planar gold(III) up to 1.9 mm/s off, most of all where the measured one is near zero. These runs use the DFT code's usual PAW data, as the ground state did."}, "notes": ["The hyperfine field rests on the calculated magnetic order, leaves out its orbital and dipolar parts, which can be as large, and isn't given as a value. It has hardly been tested at this nucleus, and may be several times off.", "Spin–orbit coupling is left out, which can move the gradients at and beside Au. In our tests it moved some heavy elements' by next to nothing, and Bi's in Bi₂Se₃ by over half.", "The gradients are those of the magnetic state, whose order, uneven filling of the orbitals or slight distortion can give a site a gradient or an asymmetry that the structure's symmetry forbids.", "The remaining notes are on the crystal's structure and ground state.", "r²SCAN can give a metal moments that are too large, or that the real one lacks, and can choose the wrong order."], "values": {"sites": {"Au1": {"isomer_shift_mm_per_s": null, "quadrupole_splitting_mm_per_s": 0.13, "Vzz_1e21_V_per_m2": 1.27, "asymmetry": 0, "Vzz_axis": "along c (along its bonds to Ge and Mn)", "contact_hyperfine_field_T": null}, "Au2": {"isomer_shift_mm_per_s": null, "quadrupole_splitting_mm_per_s": -1.31, "Vzz_1e21_V_per_m2": -12.0, "asymmetry": 0.45, "Vzz_axis": "along c (towards a neighbouring Au)", "contact_hyperfine_field_T": null}}}, "structure": {"cell": {"a": 4.92, "c": 11.586}, "sites": [["Mn", "2a", 0, 0, 0], ["Au", "4e", 0, 0, 0.2446], ["Au", "8g", 0, 0.5, 0.1218], ["Ge", "2b", 0, 0, 0.5]], "relaxed_in": "r²SCAN", "starting_structure": "a calculated one from the Alexandria database"}, "ground_state": {"method": "r²SCAN", "program": "dft", "energy_above_hull_meV_per_atom": 87, "magnetic_order": "ferromagnetic"}, "notes_on_the_results": {"notes": ["The parameters are for atoms at rest. Velocities are for the γ ray of 77.3 keV. The splitting has the sign of eQVzz, for the ground level's tabulated quadrupole moment Q of +547 mb (Stone, IAEA, INDC(NDS)-0833, 2021). A site's number counts its element's sites in the structure's order.", "At Au1 the isomer shift comes out as +0.26 mm/s.", "At Au1 the calculation gives a contact hyperfine field of −58.7 T, counted as positive along the crystal's net spin moment.", "At Au2 the isomer shift comes out as +1.29 mm/s.", "At Au2 the calculation gives a contact hyperfine field of −89.4 T, counted as positive along the crystal's net spin moment.", "By Löwdin's projections in the DFT code, Au1's d orbitals hold 9.76 electrons, and dxy + dx²−y² − (dxz + dyz)/2 − dz² is +0.03, with z along the axis of Vzz; Au2's d orbitals hold 9.71 electrons, and dxy + dx²−y² − (dxz + dyz)/2 − dz² is 0.00, with z along the axis of Vzz. These counts move charge from anions to cations, so they compare only between sites with like neighbours, and to about 0.03 electron. A positive imbalance makes Vzz more positive, but uneven p orbitals, which aren't counted, often outweigh it.", "The isomer shift is against a source in Pt, from the density at the nucleus by a straight line that is fitted to the measured shifts of 12 sites. It misses those by nearly a fifth of their range, so the shift isn't given as a value."]}, "run_times": {"this_property": ["r²SCAN single point with electric field gradients, 3 runs (8 atoms, 3,087 k-points, spin-polarised): 86 to 97 s each on 16 vCPUs (Intel Xeon), summing to 4.5 min.", "r²SCAN search for the lowest filling of the orbitals with electric field gradients (8 atoms, 3,087 k-points, spin-polarised): 1.7 min on 16 vCPUs (Intel Xeon).", "r²SCAN single point with electric field gradients on a coarser k-mesh as a check, 3 runs (8 atoms, 1,600 k-points, spin-polarised): 1.7 to 3.1 min each on 4 vCPUs (Intel Xeon), summing to 6.7 min.", "r²SCAN search for the lowest filling of the orbitals with electric field gradients on a coarser k-mesh as a check (8 atoms, 1,600 k-points, spin-polarised): 4.3 min on 4 vCPUs (Intel Xeon).", "r²SCAN single point (8 atoms, 784 k-points, spin-polarised): 1.9 min on 4 vCPUs (AMD EPYC).", "Together these used 2.5 vCPU-hours."]}}